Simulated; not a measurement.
{"formula": "Cu3Ga7", "space_group": "Im-3m", "property": "electric field gradients and quadrupole couplings", "method": {"name": "r²SCAN", "program": "dft", "known_error": "In our tests on 74 crystals, 83 quadrupole couplings of various elements lay typically 10% from the measured ones, and within 25% four times in five, though small ones can be far off."}, "caution": "Some of these results are doubtful; see the notes after them.", "structure": {"cell": {"a": 8.583}, "sites": [["Cu", "12e", 0.3458, 0, 0], ["Ga", "12d", 0.25, 0, 0.5], ["Ga", "16f", 0.1652, 0.1652, 0.1652]], "relaxed_in": "r²SCAN", "starting_structure": "a calculated one from the Alexandria database"}, "values": {"sites": null}, "ground_state": {"method": "r²SCAN", "program": "dft", "energy_above_hull_meV_per_atom": 84, "magnetic_order": "none"}, "notes_on_the_results": {"notes": ["The gradients are for atoms at rest. Vzz is the tensor's principal value of largest size, in 10²¹ V/m², and η its asymmetry. C_Q is the size of eQVzz/h, for ⁶³Cu, which has spin 3/2 and Q = −220 mb (Stone, IAEA, INDC(NDS)-0833, 2021). A site's number counts its element's sites in the structure's order. None is given as a value, since a gradient at Cu didn't settle.", "The gradient at Cu didn't settle, since its Vzz of about −0.26 changes by 0.13 on a coarser mesh of k-points.", "Vzz at other sites: Ga1 −10.3, Ga2 −1.27.", "At another element's site that isn't called unsure, a coarser mesh of k-points may change the gradient by up to a quarter, or by 0.04 × 10²¹ V/m² where it is small."]}, "run_times": {"this_property": ["r²SCAN single point with electric field gradients (20 atoms, 9×9×9 k-mesh): 26 s on 16 vCPUs (Intel Xeon).", "r²SCAN single point with electric field gradients (20 atoms, 7×7×7 k-mesh): 27 s on 4 vCPUs (Intel Xeon).", "Together these used 8.7 vCPU-minutes."]}}